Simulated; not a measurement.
{"formula": "HfCu4In", "space_group": "F-43m", "property": "electric field gradients and quadrupole couplings", "method": {"name": "r²SCAN", "program": "dft", "known_error": "In our tests on 74 crystals, 83 quadrupole couplings of various elements lay typically 10% from the measured ones, and within 25% four times in five, though small ones can be far off."}, "notes": ["The gradients are for atoms at rest. Vzz is the tensor's principal value of largest size. A coupling is the size of eQVzz/h, for the isotope's tabulated quadrupole moment Q (Stone, IAEA, INDC(NDS)-0833, 2021).", "Spin–orbit coupling is left out, which can move the gradients at and beside Hf and In. In our tests it moved some heavy elements' by next to nothing, and Bi's in Bi₂Se₃ by over half."], "structure": {"cell": {"a": 7.013}, "sites": [["Hf", "4a", 0, 0, 0], ["Cu", "16e", 0.6254, 0.6254, 0.6254], ["In", "4c", 0.25, 0.25, 0.25]], "relaxed_in": "r²SCAN", "starting_structure": "a calculated one from the Alexandria database"}, "values": {"sites": {"Hf": {"Vzz_1e21_V_per_m2": 0.0}, "Cu": {"Vzz_1e21_V_per_m2": -5.3, "asymmetry": 0.0, "Vzz_axis": "along ⟨111⟩", "isotope": "63Cu", "quadrupole_coupling_size_MHz": 28.2, "highest_NQR_line_MHz": 14.1}, "In": {"Vzz_1e21_V_per_m2": 0.0}}}, "ground_state": {"method": "r²SCAN", "program": "dft", "energy_above_hull_meV_per_atom": 18, "magnetic_order": "none"}, "notes_on_the_results": {"notes": ["Among the atoms of Cu, Vzz lies along 4 different directions.", "By Löwdin's projections, Cu's d orbitals hold 9.72 electrons, and dxy + dx²−y² − (dxz + dyz)/2 − dz² is −0.04, with z along the axis of Vzz. These counts move charge from anions to cations, so they compare only between sites with like neighbours, and to about 0.03 electron. A positive imbalance makes Vzz more positive, but uneven p orbitals, which aren't counted, often outweigh it."]}, "run_times": {"this_property": ["r²SCAN single point with electric field gradients, 2 runs (6 atoms): 18 s (13×13×13 k-mesh) and 27 s (17×17×17 k-mesh) on 4 vCPUs (AMD EPYC).", "r²SCAN single point (6 atoms, 1,024 k-points): 15 s on 4 vCPUs (AMD EPYC).", "Together these used 4.0 vCPU-minutes."]}}